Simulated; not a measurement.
{"formula": "AgCuGa2Se4", "space_group": "I-4", "property": "self-trapping of a carrier as a small polaron", "of": {"carrier": "electron"}, "method": {"name": "r²SCAN supercell at one k-point, searched from several distortions in PBEsol, with the carrier's self-interaction avoided by taking its energy from an orbital of the distorted, neutral cell and its forces from a run with a twentieth of it", "program": "VASP 6.6.1, with our DFT code for the permittivities", "known_error": "In 34 cases in oxides and halides, of which only three were free holes, it agreed with measurement on whether a carrier traps itself."}, "notes": ["A starting distortion around a single atom was calculated for Ga, and for no other element.", "Only a few of the crystal's bonds and sites were distorted, so a trap elsewhere isn't ruled out.", "The remaining notes are on the crystal's structure and ground state.", "r²SCAN puts Cu's and Ag's filled d levels too high, so such a compound's gap is typically 0.6 to 1.1 eV too narrow, and can close."], "structure": {"cell": {"a": 5.785, "c": 11.144}, "sites": [["Ag", "2a", 0, 0, 0], ["Cu", "2c", 0, 0.5, 0.25], ["Ga", "2b", 0, 0, 0.5], ["Ga", "2d", 0, 0.5, 0.75], ["Se", "8g", 0.2352, 0.2361, 0.3682]], "relaxed_in": "r²SCAN", "starting_structure": "a calculated one from the Materials Project"}, "values": {"trapping_energy_eV": 0.0}, "ground_state": {"method": "r²SCAN", "program": "our DFT code", "energy_above_hull_meV_per_atom": 11, "magnetic_order": "none"}, "notes_on_the_results": {"notes": ["The supercell has 48 atoms, and its images lie 10.7 Å apart. In that cell, at one mean-value k-point, away from Γ, VASP relaxed three starting distortions with PBEsol, in which none bound the electron, and then the likeliest of them with r²SCAN. In r²SCAN, at that k-point, the undistorted cell's lowest empty orbital is 52% on Se, 33% on Ga and 11% on Cu, counting only what lies within spheres about the atoms, which would miss much of it if it is s-like.", "No self-trapped electron was found. From the likeliest starting structure it spread too far to count as localised in both functionals, even when the forces that it exerts on the atoms were artificially increased. So the trapping energy is given as 0. A large polaron, wider than the cell, isn't ruled out."]}, "run_times": {"this_property": ["Our DFT code, r²SCAN single point (8 atoms, 4×4×4 k-mesh): 13 s on 4 vCPUs (Intel Xeon).", "Our DFT code, r²SCAN DFPT Γ-point phonons, permittivity and Born charges with their ground state (8 atoms, 200 k-points, further k-points of its own for the field's response): 2.5 min on 16 vCPUs (AMD EPYC).", "pydefect, finite-size charge corrections: 3 s on 4 vCPUs (AMD EPYC)."]}}